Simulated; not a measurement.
{"formula": "CaF2", "space_group": "Fm-3m", "property": "point defect", "of": {"defect": "Mg on Ca's site"}, "method": {"name": "r²SCAN supercell at one k-point, searched from several starting structures in PBEsol, corrected for its size, and set against HSE06's band edges, with the energies of the states that are stable or nearly so from a larger supercell of 117 atoms", "program": "VASP 6.6.1, with our DFT code for the band edges and the permittivity, and pydefect 0.10.1 for the correction", "known_error": "This sort of defect wasn't checked systematically, but donors' levels deeper than 0.1 eV were 0.4 eV from measured ones on average, and anion vacancies' 0.6 eV; formation energies were 0.5 eV off for Schottky and Frenkel pairs, nearly all in halides, and a like calculation of neutral oxygen vacancies was 0.8 eV off; those tests had no larger supercell."}, "notes": ["F₂ is taken as no richer than at 1000 K and 1 bar, and all else is at 0 K.", "The remaining notes are on the crystal's structure and ground state.", "The gap of a halide in r²SCAN is typically 25 to 35% too narrow, by our tests."], "caution": "Some of these results are doubtful; see the notes after them.", "structure": {"cell": {"a": 5.44}, "sites": [["Ca", "4a", 0, 0, 0], ["F", "8c", 0.25, 0.25, 0.25]], "relaxed_in": "r²SCAN", "starting_structure": "a measured one from the Crystallography Open Database"}, "values": {"host_band_gap_eV": 9.45, "stable_charges": [0, -2], "further_charges_may_be_stable": true, "transition_levels": [{"charges": "0/-2", "above_valence_band_eV": 9.23, "below_conduction_band_eV": 0.22}], "formation_energy_with_fermi_level_at_valence_band_top_eV": {"0": 0.86, "-1": 10.61, "-2": 19.31}, "formation_energy_with_fermi_level_in_mid_gap_eV": 0.86, "growth_for_these_energies": {"favours_the_defect": "most", "chemical_potentials_from_elements_at_0_K_eV": {"Mg": 0.0, "Ca": -1.23}, "in_equilibrium_with": ["solid MgF₂ from the Materials Project"]}}, "ground_state": {"method": "r²SCAN", "program": "our DFT code", "energy_above_hull_meV_per_atom": 0, "magnetic_order": "none"}, "notes_on_the_results": {"notes": ["Charges from +2 to −2 were calculated, in a supercell of 60 atoms whose images lie 10.2 Å apart. There, at one mean-value k-point, away from Γ, VASP relaxed 17 defect structures with PBEsol, and then, with r²SCAN, the best at each charge that the defect held. A relaxation stops, often at its first step in the second functional, once it is predicted to gain under 4 meV more in the first or 8 meV in the second, and that gain is counted. One that runs out of steps may have up to 50 meV left. The size correction (after Kumagai and Oba) uses a static permittivity of 7.2.", "Aligned by the mean electrostatic potential, HSE06's valence-band top lies 1.03 eV below r²SCAN's, and its conduction-band bottom 0.38 eV above r²SCAN's, whose gap is 8.03 eV with the supercell's settings. Unless it is said below, a deep level stays put while those edges move, so its depth changes by that edge's shift.", "With r²SCAN, VASP also relaxed the states that are stable or nearly so in a larger supercell, of 117 atoms whose images lie 12.8 Å apart, and corrected them likewise. That changed their energies by +0.10 eV at +2, +0.03 eV at +1, 0.00 eV at 0, −0.02 eV at −1 and +0.15 eV at −2. The results include those changes, while the structures, the relaxation that follows a capture and any other state's energy are the first cell's. Counting from the valence-band top, the first cell alone gave (+1/0) at 0.98 eV; (0/−2) at 9.15 eV. Not all of that is settled.", "The level (0/−2) takes more than one electron at once (negative U), and there the charge −1 lies 0.52 eV higher.", "At a charge of 0, it has 8 F at 2.08 to 2.47 Å, where Ca had 8 F at 2.36 Å. At a charge of +1, with one unpaired electron and 86% of the atoms' spin on two F, it has 7 F at 2.05 to 2.25 Å, where Ca had 8 F at 2.36 Å, and lies 0.3 Å off the site, and one F atom has moved 0.9 Å towards the defect's site. At a charge of −2, it has 3 F at 2.12 to 2.15 Å, where Ca had 8 F at 2.36 Å, and lies 0.5 Å off the site, and one F atom has moved 2.0 Å away from the defect's site.", "At a charge of +2 it or the atoms near it can rearrange, but the best such structure that was found misses being stable by 0.15 eV where it comes nearest: it has 7 F at 1.99 to 2.28 Å, where Ca had 8 F at 2.36 Å, and lies 0.4 Å off the site, and one F atom has moved 1.6 Å off its site.", "The following capture's numbers are only for information, and aren't settled, since the energy of one of its two charges isn't. At a charge of +1 the defect can capture an electron from the conduction-band bottom, which frees 8.51 eV. The atoms then move, by 6.3 amu^½ Å in mass-weighted distance, and give 2.62 eV to phonons, so the emission peaks at 5.88 eV. Of that relaxation, 0.63 eV is the correction for the cell's size, mostly for the ions' polarisation beyond it. The motion and its forces are only those within the cell. By the forces that set off that motion, the phonons' mean energy is 46 meV, and so the Huang–Rhys factor is 57. That makes the band 0.82 eV wide at half its height in the cold, and 0.97 eV at 300 K. The two states' parabolas cross 3.3 eV up, which is the classical barrier to capture without light. Any error in HSE06's gap passes into these energies.", "That near the conduction-band bottom, and at so high a charge, (0/−2) may not lie in the gap at all, given the error of the correction for the cell's size.", "At a charge of +1, but for the move of the valence-band top to HSE06's, holes are bound hardly more deeply than in the perfect crystal, if at all, and may lie on the host. So that charge isn't counted. Whether a charge more positive than 0 is stable isn't known, since that turns on an energy that this method can't give.", "These numbers aren't settled, and are only for information. With the Fermi level at the valence-band top, the formation energy came out at 0.07 eV at a charge of +2 and −0.08 eV at +1. Counted from the valence-band top, the runs put the level (+1/0) at 0.94 eV.", "The level (0/−2) lies inside r²SCAN's own conduction band, and would leave the gap if it moved with that edge to HSE06's. An electron that might trap itself beside it wasn't sought. This Mg has its usual valence at a charge of 0, so at −2 the last electrons may be trapped on the host's atoms beside it. Places off the site weren't searched at a charge of 0, and so small an ion may lie lower at one. Only the nearest neighbours are listed, so longer bonds may be left out. HSE06 often makes so wide a gap too narrow, by a few tenths of an eV or, in the widest, by over 2 eV, so levels may lie further from one edge or both than is given, and one just inside the true gap may be missed. The edges' error also passes into the formation energies of charged states, and of those with a shallow or localised carrier.", "The remaining notes are on the crystal's structure and ground state.", "Only estimates put some other structures of this formula higher, so one may still be lower. They rest partly on a stored DFT result in our DFT code's r²SCAN+rVV10, shifted by a fit to the scale of our DFT code's r²SCAN, and partly on a structure that a learned potential relaxed, and DFT didn't."]}, "run_times": {"this_property": ["Our DFT code, r²SCAN single point (3 atoms, 6×6×6 k-mesh): 3 s on 4 vCPUs (AMD EPYC).", "Our DFT code, HSE06 single point with band energies (3 atoms, 5×5×5 k-mesh, bands at 3 k-points): 5 s on 16 vCPUs (AMD EPYC).", "Our DFT code, r²SCAN single point with band energies (3 atoms, 432 k-points, bands at 4 k-points): 3 s on 4 vCPUs (AMD EPYC).", "Our DFT code, r²SCAN DFPT Γ-point phonons, permittivity and Born charges with their ground state (3 atoms, 6×6×6 k-mesh, 6×6×6 k-mesh for the density and further k-points of its own for the field's response): 6 s on 4 vCPUs (AMD EPYC).", "pydefect, finite-size charge corrections, 23 runs: 2 to 3 s each on 4 vCPUs (Intel Xeon), summing to 48 s.", "Its runs, timed or not, include those on the perfect crystal, and any on an element, but not those behind its hull of competing phases."]}}